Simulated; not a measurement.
{"formula": "Sr2MnMoO6", "space_group": "C2/c", "property": "refractive index and optical absorption", "method": {"name": "r²SCAN+U by independent particles, moved to HSE06's gap, without excitons, local fields, phonons or spin–orbit coupling", "program": "dft", "known_error": "We have no test on magnets, and in our tests on 54 other crystals with direct gaps over 1.2 eV, it missed the refractive index measured below the gap by 3% on average."}, "notes": ["In a magnet one shift for all transitions is crude, and those within an ion's own shell, which colour many such crystals, are missing.", "The onsets share the error of HSE06's gap. In our tests on 44 magnetic insulators of 3d metals, HSE06 missed the measured gap, mostly an edge of absorption, by 0.7 eV on average, and was usually too wide.", "The remaining notes are on the crystal's structure and ground state.", "In our tests on oxides of divalent Mn or Ni, the gap in r²SCAN with a U was mostly too narrow, by up to 1.8 eV.", "r²SCAN+U can choose the wrong magnetic order, or give one to a crystal that really has none."], "values": {"refractive_index_at_long_wavelengths": 2.31, "electronic_permittivity": 5.36, "refractive_index_at_589_nm": 2.75, "refractive_index_at_589_nm_by_polarisation": {"along b": 2.59, "at 10° from c": 2.7, "at 10° from a": 2.93}, "birefringence_at_long_wavelengths": 0.046, "birefringence_at_589_nm": 0.342, "abbe_number": null, "onset_of_direct_absorption_at_1_per_μm_eV": 1.96, "onset_above_band_gap_eV": 0.4, "onset_of_direct_absorption_at_10_per_μm_eV": 2.1, "direct_absorption_at_589_nm_per_μm": 10, "efficiency_of_an_ideal_solar_cell_0.5_μm_thick_by_direct_absorption_percent": 17.2}, "structure": {"cell": {"a": 7.953, "b": 8.069, "c": 7.992, "beta": 90.12}, "sites": [["Sr", "4e", 0, 0.0097, 0.25], ["Sr", "4e", 0, 0.5083, 0.25], ["Mn", "4c", 0.25, 0.25, 0], ["Mo", "4d", 0.25, 0.25, 0.5], ["O", "8f", 0.0141, 0.2224, 0.5423], ["O", "8f", 0.2068, 0.2482, 0.2637], ["O", "8f", 0.2208, 0.4863, 0.5019]], "relaxed_in": "r²SCAN+U (U = 1.7 eV on Mn and 2.7 eV on Mo)", "starting_structure": "a calculated one from the Materials Project"}, "ground_state": {"method": "r²SCAN+U", "program": "dft", "energy_above_hull_meV_per_atom": 0, "magnetic_order": "antiferromagnetic"}, "notes_on_the_results": {"notes": ["Every transition is moved up by 0.74 eV, which makes the least direct gap 1.93 eV, as in HSE06. The band gap in HSE06 is 1.56 eV, and without phonons nothing is absorbed between the two.", "The transition across r²SCAN+U's least direct gap is forbidden or nearly so: its Kane energy 2|p|²/m is under 0.01 eV. The first transition at that point whose mean Kane energy is 1 eV or more lies 2.29 eV higher.", "The polarisations' onsets lie close together: their spread, from where one reaches 1 per μm to where all do, is 0.04 eV.", "Up to 9 eV, the mean ε₂, smoothed by 0.1 eV, has peaks of 2.6 at 2.2 eV, 4.0 at 3.9 eV, 7.8 at 4.9 eV and 3.7 at 6.3 eV.", "Light of 589 nm lies above the direct gap, so the index there is the real part of a complex one, which we haven't tested and which can change fast with the wavelength. The mean index doesn't rise from 656 nm to 486, where it is 2.64 and 2.16, so it has no Abbe number.", "Sunlight (AM1.5G) offers 27.0 mA/cm² above the band gap of 1.56 eV, of which a film 500 nm thick on a mirror, with no reflection at its front, absorbs 15.0 by direct transitions. With only the radiative loss of a perfect absorber with that gap, a film's efficiency would be 17.2%. With so indirect a gap a real film also absorbs with a phonon's help, as silicon does, and could be far more efficient.", "The remaining notes are on the crystal's structure and ground state.", "The crystal's relaxation began in space group P4_2/n with 40 atoms in the primitive cell, and didn't keep that symmetry."]}, "run_times": {"this_property": ["HSE06 single point with band energies (40 atoms, 3×3×3 k-mesh, bands at 10 k-points, spin-polarised): 3.6 min on 32 vCPUs (Intel Xeon).", "r²SCAN+U single point with independent-particle optics (40 atoms, 128 k-points, 363 bands, k·p interpolation between the k-points, spin-polarised): 4.1 min on 16 vCPUs (AMD EPYC).", "r²SCAN+U single point with independent-particle optics (40 atoms, 128 k-points, 1 k-point for the optics, 131 empty bands, spin-polarised): 8.2 min on 16 vCPUs (Intel Xeon).", "Together these used 5.2 vCPU-hours."]}}